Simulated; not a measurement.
{"formula": "Ho6BiO12", "space_group": "R-3", "property": "magnetic ground state among collinear orders", "method": {"name": "r²SCAN", "program": "our DFT code", "known_error": "On oxides and halides that come out as metals without a U in our tests, it told rightly whether a magnet has a net moment or is an antiferromagnet in 25 of 44, and gave moments to 32 of 38 that have no magnetic order. Its competing phases and elements may have used any of our builds. Put on one zero, their energies agreed within 0.13 meV per atom in nine of ten, but about one magnetic run in fifty ended in another state."}, "notes": ["The moments are spins alone, and a site's is that within a sphere whose radius is about 0.4 of its atom's shortest bond.", "A label such as O1 counts that element's sites, in the structure's order.", "The values with spin–orbit coupling rest on a further run, with no atom moved and the spins started along c. All the others leave it out. That run, and the one without it on the same k-points, are VASP's in r²SCAN, since our DFT code can't add it with our PAW files that hold 4f electrons in the core. VASP's hold them there too.", "Ho is calculated as trivalent, with its 4f electrons held in the core, so their moment and levels are left out. Its PAW file is pslibrary's, regenerated with an added f projector that was set by agreement with VASP.", "The ground state's values with spin–orbit coupling are our DFT code's without it, plus the changes that VASP finds in r²SCAN, since our DFT code can't add it with our PAW files that hold 4f electrons in the core.", "r²SCAN can give a metal moments that are too large, or that the real one lacks, and can choose the wrong order."], "caution": "Some of these results are doubtful; see the notes after them.", "structure": {"cell": {"a": 9.845, "c": 9.263}, "sites": [["Ho", "18f", 0.0459, 0.2573, 0.6479], ["Bi", "3a", 0, 0, 0], ["O", "18f", 0.0352, 0.2209, 0.3989], ["O", "18f", 0.0414, 0.203, 0.8883]], "relaxed_in": "r²SCAN", "starting_structure": "a calculated one from the Alexandria database"}, "values": {"magnetic_order_without_4f_moments": "ferromagnetic", "kind_of_order_is_decided_in_this_method": true, "net_moment_without_4f_moments_μB_per_formula_unit": 1.0, "magnetisation_without_4f_moments_T": 0.045, "site_moments_without_4f_moments_μB": {"O1": 0.16}, "spin_polarisation_at_fermi_level_percent_without_4f_moments": -100, "whole_band_gap_of_the_insulating_spin_eV": 2.86, "with_spin_orbit": {"sizes_of_spin_moments_without_4f_moments_μB": {"O": {"from": 0.01, "to": 0.16}}, "net_spin_moment_without_4f_moments_μB_per_formula_unit": 0.99}, "without_it_on_the_same_k_points": {"sizes_of_spin_moments_without_4f_moments_μB": {"O": {"from": 0.01, "to": 0.16}}, "net_spin_moment_without_4f_moments_μB_per_formula_unit": 1.0}, "list_of_orders": [{"order": "parallel spins", "energy_meV_per_magnetic_atom": 0}, {"order": "no moments", "energy_meV_per_magnetic_atom": 13.7}]}, "ground_state": {"method": "r²SCAN", "program": "our DFT code", "energy_above_hull_meV_per_atom": 14}, "notes_on_the_results": {"notes": ["By their coarse meshes of k-points, the list's energies can be several meV off.", "The polarisation is averaged over about 0.1 eV, and is negative since it favours the minority spin.", "This is the lowest state found from seven collinear starts. The list's distances and energies, per magnetic atom, are from rougher runs with fewer k-points, on the structure relaxed from parallel spins. With the full k-points, and relaxed only where that promised a gain, the best other state lies 13.8 meV per magnetic atom higher. The atoms that count as magnetic here are half of the O.", "The ground state's Fermi level lies about 0.1 eV below a gap of about 2.5 eV, with 1 hole between them for every 19 atoms. It is a half-metal, with its gap in the majority spin. The crystal's carriers and moments are those of holes in its anions' p bands. A functional without exact exchange spreads such holes too far, and so can a hybrid on the same symmetric structure. A real crystal would probably trap them, on single anions or in bonds between two, and not be a magnetic metal."]}}